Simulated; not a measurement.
{"formula": "Cu15Al4Ge", "space_group": "P4/mmm", "property": "plasma frequency and Fermi velocity", "method": {"name": "r²SCAN", "program": "The DFT code and BoltzTraP2 26.3.1", "known_error": "In our tests on 28 metals, its plasma frequencies missed the measured ones by 13% in the median and were mostly too high, most of all in the magnets Fe and FeSn, at 1.7 and 2.6 times the measured."}, "notes": ["BoltzTraP2 interpolated the bands from 9958 irreducible k-points. The sums over the Fermi surface are at 300 K, without spin–orbit coupling. The plasma frequency is Drude's, unscreened. All electrons are taken to have one mean free path λ, which isn't calculated. Correlations that make electrons heavier are left out."], "structure": {"cell": {"a": 3.65, "c": 18.201}, "sites": [["Cu", "1a", 0, 0, 0], ["Cu", "2e", 0, 0.5, 0.5], ["Cu", "2g", 0, 0, 0.2003], ["Cu", "2g", 0, 0, 0.4002], ["Cu", "4i", 0, 0.5, 0.1009], ["Cu", "4i", 0, 0.5, 0.3006], ["Al", "2h", 0.5, 0.5, 0.2012], ["Al", "2h", 0.5, 0.5, 0.4005], ["Ge", "1c", 0.5, 0.5, 0]], "relaxed_in": "r²SCAN", "starting_structure": "a calculated one from the Alexandria database"}, "values": {"plasma_frequency_eV": 7.49, "rms_fermi_velocity_1e5_m_per_s": 9.66, "resistivity_times_mean_free_path_1e-16_ohm_m2": 8.77, "lowest_plasma_frequency_eV": 6.9, "highest_plasma_frequency_eV": 7.76, "resistivity_times_mean_free_path_along_best_axis_1e-16_ohm_m2": 8.22, "resistivity_times_mean_free_path_along_worst_axis_1e-16_ohm_m2": 10.1}, "ground_state": {"method": "r²SCAN", "program": "dft", "energy_above_hull_meV_per_atom": 18, "magnetic_order": "none"}, "notes_on_the_results": {"notes": ["The plasma frequency is 7.76 eV in the ab plane and 6.90 along c, with a root mean square of 7.49. On their own k-mesh, these sums have 0.28 states per eV and atom at the Fermi level.", "The resistivity times λ is 8.22 × 10⁻¹⁶ Ω m² in the ab plane and 10.1 along c, with a harmonic mean of 8.77."]}, "run_times": {"this_property": ["r²SCAN single point with band energies, 43 runs (20 atoms, 256 k-points): from 23 s (bands at 459 k-points) to 1.9 min (bands at 320 k-points) on 16 vCPUs, summing to 42 min.", "BoltzTraP2, band interpolation and Boltzmann transport, 5 runs (20 atoms, 10 bands): from 11 s (45 irreducible k-points) to 27 s (1,368 irreducible k-points) on 4 vCPUs (AMD EPYC), summing to 1.7 min.", "BoltzTraP2, band interpolation and Boltzmann transport, 2 runs (20 atoms, 10 bands): 79 s (3,672 irreducible k-points) and 7.7 min (9,958 irreducible k-points) on 32 vCPUs.", "Together these used 16 vCPU-hours."]}}